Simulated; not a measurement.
{"formula": "La3Pd2Au", "space_group": "R-3c", "property": "orbital make-up of the electronic states", "method": {"name": "r²SCAN, with Löwdin's projections of the states", "program": "our DFT code", "known_error": "In our tests on 61 crystals, our DFT code and VASP agreed within 0.05 eV on a centre and 1 point on a share nine times in ten, but another choice of orbitals often changes a share by 10 to 60% of itself, and typically moves a centre by 0.1 eV, or by 0.3 for an early metal's d and 0.7 for a metal's p."}, "notes": ["Our DFT code projects the states on free atoms' orbitals, made orthogonal by Löwdin's method, and our own script averages over energy, so counts and shares are approximate.", "A shell's centre is the mean energy of the middle 80% of its filled states, over all its element's atoms, and its marks are the means around their 10% and 90% points. Its count includes its share of the bonds, so a formally empty shell has one too.", "Energies are from the Fermi level, and states are counted down to −12 eV, or −17 for La 5d. A shell may have gaps between its marks, so its centre is a mean and needn't be a level. Weight in a distant band can pull a mark far out, and the centre too.", "Densities of states are of both spins, and are converged to about 5%, except beside narrow peaks and in dips. Those at the Fermi level are averaged over about 0.1 eV, so beside a steep edge they take in its tail.", "The rest of the states lies in shells that aren't named, such as most elements' outer s, or in no orbital, as between the atoms. Most metals' empty p shells aren't projected on, so their neighbours' counts and shares take in part of that weight.", "The d shell of La is wide enough to take in part of the neighbours' states, so its weight in the filled states and at the Fermi level can be too high.", "The f shell of La is empty in the free atom, so its count is mixed in from other states, and its weight in the filled states and at the Fermi level depends much on the projection.", "These states are calculated without spin–orbit coupling, which would split Au 5d."], "structure": {"cell": {"a": 7.707, "c": 19.823}, "sites": [["La", "18e", 0.2986, 0, 0.25], ["Pd", "12c", 0, 0, 0.1468], ["Au", "6b", 0, 0, 0]], "relaxed_in": "r²SCAN", "starting_structure": "a calculated one from the Alexandria database"}, "values": {"filled_shells": {"La 5d": {"electrons_per_atom": 2.0, "centre_eV": -2.12, "lower_mark_eV": -4.7, "upper_mark_eV": -0.2}, "La 4f": {"electrons_per_atom": 0.2, "centre_eV": -2.25, "lower_mark_eV": -4.6, "upper_mark_eV": -0.2}, "Pd 4d": {"electrons_per_atom": 9.2, "centre_eV": -3.55, "lower_mark_eV": -4.1, "upper_mark_eV": -3.1}, "Au 5d": {"electrons_per_atom": 9.6, "centre_eV": -5.18, "lower_mark_eV": -5.5, "upper_mark_eV": -4.3}}, "states_at_the_fermi_level_per_eV_per_atom": 0.88, "mean_states_per_eV_per_atom_in_ranges_from_the_fermi_level": {"−1.5 to 0 eV": 0.49, "−0.3 to 0 eV": 0.74, "0 to 0.3 eV": 0.86, "0 to 1.5 eV": 1.29}, "shares_at_the_fermi_level_percent": {"La 5d": 65, "La 4f": 8, "Pd 4d": 4, "Au 5d": 1, "the rest": 23}, "states_at_the_fermi_level_per_eV_per_atom_of_its_element": {"La 5d": 1.14, "La 4f": 0.14, "Pd 4d": 0.095, "Au 5d": 0.063}}, "ground_state": {"method": "r²SCAN", "program": "our DFT code", "energy_above_hull_meV_per_atom": 102, "magnetic_order": "none"}, "notes_on_the_results": {"notes": ["Within 1.5 eV of the Fermi level the density of states, per eV and atom and averaged over about 0.1 eV, is highest (1.63) at +1.20 eV. Within 1.5 eV of the Fermi level it is lowest (0.16) at −1.15 eV."]}, "run_times": {"this_property": ["Our DFT code, r²SCAN single point with density of states (12 atoms, 6×6×6 k-mesh, 11×11×11 k-mesh for the density of states): 57 s on 16 vCPUs (Intel Xeon)."]}}